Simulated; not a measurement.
{"formula": "AgBr", "space_group": "Fm-3m", "property": "relaxed structure and ground state", "method": {"name": "r²SCAN+rVV10", "program": "dft", "in_general": "The crystal is relaxed with density functional theory in a plane-wave PAW code, using r²SCAN+rVV10, with spin. That is r²SCAN, a meta-GGA functional, with the nonlocal rVV10 term for dispersion forces. DFT starts from a learned potential's guess (PET-MAD or PET-OMat) where that lies near the starting structure, and from the starting structure too where the guess goes far. A few collinear magnetic orders are tried wherever a moment survives, and the relaxation keeps the starting symmetry unless such an order lowers it. All this is at 0 K, for perfectly ordered crystals, without zero-point energy, spin–orbit coupling or a Hubbard U."}, "values": {"volume_Å3_per_atom": 23.57, "density_g_per_cm3": 6.61, "formation_energy_eV_per_atom": -0.436, "cohesive_energy_eV_per_atom": 2.76, "band_gap_eV": 1.24, "least_direct_gap_eV": 3.26, "magnetic_order": "none"}, "structure": {"cell": {"a": 5.735}, "sites": [["Ag", "4a", 0, 0, 0], ["Br", "4b", 0.5, 0.5, 0.5]], "relaxed_in": "r²SCAN+rVV10", "starting_structure": "a measured one from the Crystallography Open Database", "before_relaxation": {"space_group": "Fm-3m", "cell": {"a": 5.772}, "sites": [["Ag", "4a", 0, 0, 0], ["Br", "4b", 0.5, 0.5, 0.5]]}}, "measured": ["Measured at an unlisted temperature: a = 5.772 Å (Hull and Keen, Physical Review B, 1999; COD 9011682). The relaxed volume is 1.9% smaller."], "notes_on_the_results": {"notes": ["Relaxed AgBr: space group Fm-3m, 2 atoms in the primitive cell, 23.57 Å³ per atom, 6.61 g/cm³", "Neighbours: Ag has 6 Br at 2.87 Å [AgBr₆ octahedron]. Br has 6 Ag at 2.87 Å.", "Formation energy: −0.436 eV per atom, from fcc Ag (space group Fm-3m) and solid Br₂ (space group Cmce).", "Magnetism: no moments. No lower state came from starting with parallel or opposed spins.", "Band gap (r²SCAN+rVV10): 1.24 eV, indirect, from L to Γ. The least direct gap is 3.26 eV, at Γ."]}, "run_times": {"this_calculation": ["r²SCAN+rVV10 single point, 5 runs: from 1 s (2 atoms, 128 k-points, light settings) to 5 s (4 atoms, 64 k-points, spin-polarised, light settings) on 4 vCPUs, summing to 16 s.", "r²SCAN+rVV10 relaxation (2 atoms, 6×6×6 k-mesh, 6 steps): 11 s on 4 vCPUs (Intel Xeon).", "r²SCAN+rVV10 single point with band energies, 2 runs (2 atoms, 6×6×6 k-mesh): 2 s (bands at 52 k-points) and 2 s (bands at 5 k-points) on 4 vCPUs (Intel Xeon).", "Together these used 2.1 vCPU-minutes."]}}